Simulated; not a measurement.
{"material": "amorphous Zr₅₅Hf₃₃Al₁₂ oxynitride with 36% N", "family": "amorphous high-κ oxides", "design": {"base": "Zr", "second": "Hf", "second_percent": 33, "third": "Al", "third_percent": 12, "fourth": null, "fourth_percent": 0, "nitrogen": 36}, "nominal_atomic_percent": {"Al": 4.54, "Hf": 12.48, "N": 22.38, "O": 39.79, "Zr": 20.8}, "method": "One cell of this glass, which learned potentials quenched from the melt and DFT then relaxed. One cell's values scatter about the glass's. Springs kept the hot anions from pairing. So fast a quench leaves more disorder than a real glass has, and the composition may really crystallise or unmix. VASP then calculated the cells in r²SCAN+rVV10 at one k-point, without spin. A cell counts as relaxed if no force is over 0.15 eV/Å. A learned potential proposes how the ions follow a strain or a field, and directions in which it slides are pinned. That can leave one cell's modulus a fifth too high. The moduli are Voigt's averages, an upper bound. Neighbours are counted within 1.32 times the cation's usual distance to its three nearest anions, and their means are over the cations. The mean bond length averages each kind of bond's median. The formation energy is from the elements' crystals and molecules, whose runs had their own cutoff and k-meshes, with no correction. The electrons' responses are plain r²SCAN's. The spectrum is of independent electrons on a finer mesh, with the empty bands raised by HSE06's shift. Tauc's line is fitted where α is 30,000 to 200,000 per cm, and no gap is given where it ends well below the cells' lowest transitions. The index is at 633 nm, from ε∞ in a finite field, with that spectrum's dispersion.", "check_against_measurements": {"summary": "Against measurements on dense films and bulk glasses of oxides and oxynitrides, this method's mean error, and its root-mean-square error in a change, were: density 1% low and 5% (45 cases); Young's modulus 18% low and 21% (29 cases); index 1% high and 3% (34 cases); dielectric constant κ 3% low and 37% (76 cases); Tauc gap 13% low and 23% (31 cases, and 1 with no value). Over amorphous materials of all sorts, they were 1% high and 2% for 50 bond lengths, and 1% high and 13% for 53 coordination numbers. No formation energy or thermal conductivity was compared.", "properties": {"density": {"bar": "met", "least_change_taken_as_resolved": "12%"}, "Young's modulus": {"bar": "missed, with an error in a change of 21% (23% among films), against a bar of 11% and 64% for predicting no change", "least_change_taken_as_resolved": "26%"}, "refractive index": {"bar": "missed, with an error in a change of 4.1% among films, against a bar of 3.5% and 19% for predicting no change", "least_change_taken_as_resolved": "7%"}, "dielectric constant κ": {"bar": "missed, with an error in a change of 37% (45% among films), against a bar of 15% and 90% for predicting no change", "least_change_taken_as_resolved": "57%"}, "Tauc gap": {"bar": "missed, with an error in a change of 23%, against a bar of 9% and 39% for predicting no change", "least_change_taken_as_resolved": "26%"}, "mean bond length": {"bar": "missed, with an error in a change of 2.7% among films, against a bar of 2% and 22% for predicting no change", "least_change_taken_as_resolved": "4%"}, "mean coordination number": {"bar": "missed, with an error in a change of 13% (15% among films), against a bar of 10% and 69% for predicting no change", "least_change_taken_as_resolved": "17%"}}}, "known_limit": "In the comparison with measurements, five of nine films with much La or Zr had a calculated κ of 1.6 to 1.8 times the measured one, though two of LaLuO₃ had a third too little. So a rise in κ that comes from adding either may not be real.", "atoms_in_the_cell": {"Al": 4, "Hf": 12, "N": 22, "O": 39, "Zr": 21}, "density_g_per_cm3": 6.705, "youngs_modulus_gpa": 159.344, "mean_coordination": 5.73, "mean_bond_length_angstrom": 2.117, "formation_energy_ev_per_atom": -2.865, "static_dielectric_constant": 21.876, "refractive_index": 2.385, "tauc_gap_ev": 3.446, "bulk_modulus_gpa": 138.728, "shear_modulus_gpa": 60.885, "electronic_dielectric_constant": 5.361, "hse06_gap_between_levels_at_gamma_ev": 3.587, "failures": [], "structure_from_the_learned_potential": {"cubic_cell_side_angstrom": 10.81, "positions_angstrom": {"Al": [[3.983, 8.792, 2.403], [7.675, 5.458, 9.188], [8.202, 4.003, 5.519], [8.073, 10.405, 4.963]], "Hf": [[5.526, 6.866, 7.708], [1.499, 0.547, 2.715], [4.537, 0.318, 4.484], [6.004, 9.096, 10.471], [5.565, 3.223, 7.062], [6.926, 7.803, 3.039], [8.502, 1.149, 8.016], [1.772, 3.72, 4.255], [0.512, 6.009, 10.159], [6.372, 5.173, 1.058], [6.77, 2.137, 10.447], [0.618, 9.04, 0.089]], "N": [[8.045, 6.185, 1.857], [3.662, 3.687, 7.611], [7.287, 4.119, 10.332], [10.687, 7.17, 1.036], [6.049, 3.823, 2.451], [1.49, 10.566, 7.533], [8.528, 1.007, 10.045], [5.555, 1.203, 2.983], [0.991, 2.516, 6.107], [6.589, 1.878, 8.202], [6.464, 3.577, 5.231], [2.882, 7.431, 2.933], [8.111, 2.107, 1.375], [2.322, 7.781, 6.921], [7.036, 7.263, 9.723], [3.602, 4.323, 3.48], [7.504, 9.046, 1.305], [1.46, 7.727, 9.619], [7.462, 10.074, 8.206], [1.087, 5.212, 2.859], [4.472, 6.37, 5.876], [8.662, 0.643, 3.57]], "O": [[0.635, 0.124, 4.546], [2.384, 2.278, 9.406], [3.009, 1.778, 3.949], [2.035, 4.933, 0.178], [7.215, 6.261, 4.509], [2.716, 1.505, 1.379], [3.981, 6.037, 8.753], [9.927, 6.631, 3.886], [1.163, 4.929, 8.446], [3.161, 10.154, 3.226], [9.912, 8.179, 6.866], [3.862, 0.291, 8.464], [4.642, 2.714, 0.041], [8.983, 2.618, 6.356], [9.211, 5.168, 6.387], [4.485, 8.704, 0.756], [4.459, 5.303, 0.437], [6.532, 5.04, 7.837], [4.956, 8.768, 8.538], [0.826, 9.449, 2.114], [2.23, 10.175, 10.399], [10.201, 4.299, 0.592], [5.591, 0.279, 10.545], [0.514, 2.395, 3.248], [9.349, 6.175, 9.353], [7.336, 7.486, 6.942], [9.594, 9.117, 10.08], [5.405, 6.473, 2.583], [6.503, 0.1, 5.54], [5.305, 8.929, 3.612], [9.012, 3.664, 3.942], [8.175, 8.74, 4.439], [4.437, 1.49, 6.275], [1.334, 5.05, 5.748], [10.676, 0.776, 1.041], [9.373, 0.03, 6.204], [10.11, 2.639, 8.7], [4.208, 9.666, 6.017], [1.253, 8.429, 4.754]], "Zr": [[3.535, 0.895, 10.412], [0.783, 7.526, 3.016], [2.586, 1.71, 7.382], [9.846, 4.997, 2.462], [2.661, 5.763, 7.114], [3.335, 8.076, 5.137], [10.746, 3.892, 7.165], [10.151, 1.674, 4.808], [7.239, 2.329, 3.259], [5.616, 10.662, 7.434], [8.826, 7.03, 5.522], [5.445, 5.143, 4.232], [2.682, 9.095, 8.457], [8.52, 8.434, 8.362], [3.476, 4.191, 9.743], [0.432, 9.635, 6.171], [3.033, 5.646, 1.964], [4.265, 2.606, 2.331], [8.725, 0.141, 1.467], [9.917, 2.398, 10.743], [8.66, 7.465, 0.44]]}}, "structure_relaxed_by_dft": {"cubic_cell_side_angstrom": 10.808, "positions_angstrom": {"Al": [[3.975, 8.811, 2.398], [7.672, 5.441, 9.175], [8.206, 3.994, 5.51], [8.071, 10.407, 4.948]], "Hf": [[5.53, 6.863, 7.729], [1.5, 0.55, 2.717], [4.539, 0.342, 4.48], [6.01, 9.093, 10.475], [5.567, 3.215, 7.048], [6.911, 7.81, 3.04], [8.518, 1.149, 8.009], [1.778, 3.737, 4.252], [0.501, 5.982, 10.155], [6.363, 5.171, 1.046], [6.754, 2.131, 10.437], [0.614, 9.03, 0.1]], "N": [[8.025, 6.192, 1.874], [3.658, 3.679, 7.614], [7.269, 4.111, 10.326], [10.681, 7.158, 1.045], [6.065, 3.817, 2.445], [1.467, 10.571, 7.569], [8.568, 0.996, 10.045], [5.556, 1.195, 2.954], [0.974, 2.521, 6.103], [6.6, 1.871, 8.203], [6.468, 3.571, 5.212], [2.884, 7.446, 2.939], [8.114, 2.081, 1.346], [2.344, 7.79, 6.921], [7.024, 7.241, 9.719], [3.603, 4.329, 3.461], [7.496, 9.02, 1.297], [1.422, 7.719, 9.601], [7.47, 10.078, 8.207], [1.093, 5.231, 2.884], [4.47, 6.364, 5.882], [8.675, 0.649, 3.559]], "O": [[0.659, 0.129, 4.556], [2.359, 2.267, 9.411], [3.026, 1.789, 3.943], [2.017, 4.93, 0.2], [7.199, 6.268, 4.51], [2.729, 1.49, 1.378], [3.986, 6.024, 8.758], [9.906, 6.652, 3.876], [1.194, 4.914, 8.464], [3.163, 10.165, 3.23], [9.906, 8.187, 6.862], [3.847, 0.298, 8.449], [4.646, 2.7, 0.015], [8.984, 2.618, 6.354], [9.191, 5.175, 6.382], [4.482, 8.705, 0.754], [4.443, 5.267, 0.442], [6.53, 5.029, 7.826], [4.959, 8.769, 8.537], [0.821, 9.448, 2.132], [2.24, 10.147, 10.411], [10.183, 4.304, 0.596], [5.587, 0.268, 10.513], [0.531, 2.397, 3.25], [9.349, 6.152, 9.338], [7.333, 7.493, 6.954], [9.571, 9.124, 10.12], [5.394, 6.465, 2.567], [6.502, 0.108, 5.531], [5.29, 8.924, 3.617], [9.032, 3.667, 3.939], [8.151, 8.742, 4.427], [4.449, 1.51, 6.279], [1.332, 5.055, 5.762], [10.691, 0.769, 1.047], [9.362, 0.032, 6.194], [10.107, 2.675, 8.7], [4.213, 9.687, 6.009], [1.264, 8.419, 4.769]], "Zr": [[3.528, 0.884, 10.405], [0.779, 7.533, 3.036], [2.575, 1.719, 7.381], [9.849, 5.011, 2.462], [2.66, 5.771, 7.125], [3.357, 8.089, 5.13], [10.732, 3.916, 7.17], [10.166, 1.68, 4.811], [7.246, 2.317, 3.243], [5.615, 10.66, 7.429], [8.813, 7.036, 5.518], [5.443, 5.149, 4.242], [2.679, 9.093, 8.466], [8.53, 8.431, 8.368], [3.437, 4.184, 9.742], [0.441, 9.638, 6.172], [3.048, 5.673, 1.965], [4.271, 2.611, 2.311], [8.743, 0.115, 1.452], [9.944, 2.387, 10.736], [8.657, 7.431, 0.441]]}}, "run_times": ["melt and quench on the learned potential PET-MAD-S 1.6 (with VASP's single points, to correct its pressure), 6 runs (98 to 103 atoms): 8,035 to 10,134 s each on 4 vCPUs (AMD EPYC).", "r²SCAN+rVV10 relaxation in VASP, 6 runs (98 to 103 atoms): 451 to 1,927 s each on 16 vCPUs (AMD EPYC, Intel Xeon).", "r²SCAN response to a field in VASP, 4 runs (98 to 103 atoms): 1,530 to 1,889 s each on 16 vCPUs (AMD EPYC, Intel Xeon).", "r²SCAN+rVV10 force constants in VASP, 4 runs (98 to 103 atoms): 444 to 1,410 s each on 16 vCPUs (AMD EPYC, Intel Xeon).", "r²SCAN+rVV10 elastic constants in VASP, 6 runs (98 to 103 atoms): 758 to 2,167 s each on 16 vCPUs (AMD EPYC, Intel Xeon).", "HSE06 levels in VASP, 4 runs (98 to 103 atoms): 196 to 310 s each on 16 vCPUs (AMD EPYC, Intel Xeon).", "r²SCAN optical spectrum in VASP, 4 runs (98 to 103 atoms): 464 to 785 s each on 16 vCPUs (AMD EPYC, Intel Xeon)."]}